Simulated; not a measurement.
{"material": "amorphous Y₀.₆Dy₀.₄O₁.₂₉N₀.₁₄ on GaN", "family": "amorphous insulators on GaN and silicon carbide", "design": {"channel": "GaN", "host": "Y", "guest": "Dy", "share": 0.4, "nitrogen": 0.1}, "what": "one periodic stack of amorphous Y₀.₆Dy₀.₄O₁.₂₉N₀.₁₄ and GaN(0001), with two interfaces", "formula": "Dy17Ga120Y26H18N127O63", "method": "Quenched from the melt with the learned potential PET-MAD, and partly relaxed in r²SCAN (our DFT code) with the channel's inner planes held. The barriers use this stack's line-up, HSE06 edges for the channel, and dielectric-dependent PBE0 edges for the vibrating glass. The channel is two mirrored halves, whose backs are capped with hydrogen and face each other across a gap.", "check_against_measurements": {"summary": "Barriers for holes were compared with 18 photoemission values from three groups, mostly of simple oxides on GaN. A change of insulator within one group's values was 0.63 eV off, against 1.03 eV for predicting no change, but among the metal oxides alone it was hardly better than predicting no change. Barriers for electrons failed the same check (1.6 eV off, no better than no change), and oxynitrides, the interface's own dipole and the other properties are unchecked.", "properties": {"barrier for holes": {"bar": "missed, with an error in a change of 0.63 eV, where 0.5 was allowed and predicting no change gives 1.03", "least_change_taken_as_resolved": "0.65 eV"}}, "failed": {"barrier for electrons": "an error in a change of 1.63 eV, against a bar of 0.50 and 1.60 for predicting no change"}}, "known_limit": "Against 12 measured cases on GaN and SiC, ten of this method's conduction edges were within about 0.8 eV, as often high as low. MgO's was about 3 eV too low, and that of an oxide of Al and Ti 1.5 eV too high. So a change in the barrier for electrons between insulators was no better than predicting none. Where our DFT code holds a lanthanide's 4f shell in the core, it uses pslibrary's PAW files with an added f projector. That projector was set by agreement with VASP, so a repeat in VASP isn't wholly independent.", "caveats": ["The learned potential treated Dy as Y. DFT has Dy with its 4f shell in the core, so the edges leave out any 4f levels.", "By our own rule, a cell is partly crystallised if its cations' strongest Bragg peak is over half a perfect crystal's. Glassy ones have 0.15 to 0.4 of it, and some lie between.", "The hybrid's gaps of these glasses can miss those of real films by about 2 eV either way. Silica's is 9.9 eV against a measured 8.9 (Afanas'ev and Stesmans, 2000), and MgO's barriers on GaN are 2.3 eV for holes and 0.1 for electrons, against a measured 1.2 and 2.8 (Supardan and colleagues, 2019)."], "quench_ps": 13.8, "partly_crystallised": false, "strongest_bragg_peak_of_the_cations": 0.494, "barriers_ev": {"electrons": 1.254, "holes": -0.323}, "r2scan_gap_at_one_k_point_ev": 1.313, "largest_force_left_ev_angstrom": 0.277, "structure_from_learned_potential": {"lattice_angstrom": [[9.567, 5.524, 0.0], [-9.567, 5.524, 0.0], [0.0, 0.0, 48.457]], "sites_fractional": [["Ga", 0.0033, 0.4983, 0.5803], ["Ga", 0.1729, 0.8435, 0.5721], ["Ga", 0.0011, 0.0072, 0.5786], ["Ga", 0.1718, 0.3327, 0.5809], ["Ga", 0.3404, 0.6769, 0.5734], ["Ga", 0.3447, 0.1732, 0.5796], ["Ga", 0.5086, 0.512, 0.5821], ["Ga", 0.6777, 0.8387, 0.5798], ["Ga", 0.4965, 0.9956, 0.5835], ["Ga", 0.6693, 0.3446, 0.5797], ["Ga", 0.8513, 0.6727, 0.5782], ["Ga", 0.8311, 0.1716, 0.58], ["N", 0.1688, 0.6712, 0.5665], ["N", 0.3409, 0.0068, 0.5651], ["N", 0.1749, 0.17, 0.5663], ["N", 0.3374, 0.5061, 0.5673], ["N", 0.5105, 0.8385, 0.5653], ["N", 0.5031, 0.3444, 0.5663], ["N", 0.6787, 0.6716, 0.5669], ["N", 0.8351, 0.0071, 0.5655], ["N", 0.6599, 0.1684, 0.5678], ["N", 0.8424, 0.5024, 0.5652], ["N", 0.0075, 0.8444, 0.564], ["N", 0.0056, 0.3345, 0.5666], ["Ga", 0.1652, 0.6652, 0.5242], ["Ga", 0.3369, 0.0033, 0.5247], ["Ga", 0.168, 0.1669, 0.5259], ["Ga", 0.3341, 0.4986, 0.5256], ["Ga", 0.5035, 0.8363, 0.5249], ["Ga", 0.5007, 0.3352, 0.5259], ["Ga", 0.6676, 0.6669, 0.5261], ["Ga", 0.8333, 0.0012, 0.5255], ["Ga", 0.6654, 0.1668, 0.5267], ["Ga", 0.8339, 0.4995, 0.5253], ["Ga", 0.9991, 0.8348, 0.524], ["Ga", 0.0005, 0.3326, 0.5261], ["N", 0.0, 0.5, 0.5122], ["N", 0.1667, 0.8333, 0.5122], ["N", 0.0, 0.0, 0.5122], ["N", 0.1667, 0.3333, 0.5122], ["N", 0.3333, 0.6667, 0.5122], ["N", 0.3333, 0.1667, 0.5122], ["N", 0.5, 0.5, 0.5122], ["N", 0.6667, 0.8333, 0.5122], ["N", 0.5, 0.0, 0.5122], ["N", 0.6667, 0.3333, 0.5122], ["N", 0.8333, 0.6667, 0.5122], ["N", 0.8333, 0.1667, 0.5122], ["Ga", 0.0, 0.5, 0.4718], ["Ga", 0.1667, 0.8333, 0.4718], ["Ga", 0.0, 0.0, 0.4718], ["Ga", 0.1667, 0.3333, 0.4718], ["Ga", 0.3333, 0.6667, 0.4718], ["Ga", 0.3333, 0.1667, 0.4718], ["Ga", 0.5, 0.5, 0.4718], ["Ga", 0.6667, 0.8333, 0.4718], ["Ga", 0.5, 0.0, 0.4718], ["Ga", 0.6667, 0.3333, 0.4718], ["Ga", 0.8333, 0.6667, 0.4718], ["Ga", 0.8333, 0.1667, 0.4718], ["N", 0.1667, 0.6667, 0.4586], ["N", 0.3333, 1.0, 0.4586], ["N", 0.1667, 0.1667, 0.4586], ["N", 0.3333, 0.5, 0.4586], ["N", 0.5, 0.8333, 0.4586], ["N", 0.5, 0.3333, 0.4586], ["N", 0.6667, 0.6667, 0.4586], ["N", 0.8333, 1.0, 0.4586], ["N", 0.6667, 0.1667, 0.4586], ["N", 0.8333, 0.5, 0.4586], ["N", 0.0, 0.8333, 0.4586], ["N", 1.0, 0.3333, 0.4586], ["Ga", 0.1667, 0.6667, 0.4182], ["Ga", 0.3333, 1.0, 0.4182], ["Ga", 0.1667, 0.1667, 0.4182], ["Ga", 0.3333, 0.5, 0.4182], ["Ga", 0.5, 0.8333, 0.4182], ["Ga", 0.5, 0.3333, 0.4182], ["Ga", 0.6667, 0.6667, 0.4182], ["Ga", 0.8333, 1.0, 0.4182], ["Ga", 0.6667, 0.1667, 0.4182], ["Ga", 0.8333, 0.5, 0.4182], ["Ga", 0.0, 0.8333, 0.4182], ["Ga", 1.0, 0.3333, 0.4182], ["N", 0.0, 0.5, 0.405], ["N", 0.1667, 0.8333, 0.405], ["N", 0.0, 0.0, 0.405], ["N", 0.1667, 0.3333, 0.405], ["N", 0.3333, 0.6667, 0.405], ["N", 0.3333, 0.1667, 0.405], ["N", 0.5, 0.5, 0.405], ["N", 0.6667, 0.8333, 0.405], ["N", 0.5, 0.0, 0.405], ["N", 0.6667, 0.3333, 0.405], ["N", 0.8333, 0.6667, 0.405], ["N", 0.8333, 0.1667, 0.405], ["Ga", 0.0, 0.5, 0.3646], ["Ga", 0.1667, 0.8333, 0.3646], ["Ga", 0.0, 0.0, 0.3646], ["Ga", 0.1667, 0.3333, 0.3646], ["Ga", 0.3333, 0.6667, 0.3646], ["Ga", 0.3333, 0.1667, 0.3646], ["Ga", 0.5, 0.5, 0.3646], ["Ga", 0.6667, 0.8333, 0.3646], ["Ga", 0.5, 0.0, 0.3646], ["Ga", 0.6667, 0.3333, 0.3646], ["Ga", 0.8333, 0.6667, 0.3646], ["Ga", 0.8333, 0.1667, 0.3646], ["N", 0.1667, 0.6667, 0.3514], ["N", 0.3333, 1.0, 0.3514], ["N", 0.1667, 0.1667, 0.3514], ["N", 0.3333, 0.5, 0.3514], ["N", 0.5, 0.8333, 0.3514], ["N", 0.5, 0.3333, 0.3514], ["N", 0.6667, 0.6667, 0.3514], ["N", 0.8333, 1.0, 0.3514], ["N", 0.6667, 0.1667, 0.3514], ["N", 0.8333, 0.5, 0.3514], ["N", 0.0, 0.8333, 0.3514], ["N", 1.0, 0.3333, 0.3514], ["H", 0.3333, 1.0, 0.3304], ["H", 0.1667, 0.1667, 0.3304], ["H", 0.3333, 0.5, 0.3304], ["H", 0.5, 0.8333, 0.3304], ["H", 0.6667, 0.6667, 0.3304], ["H", 0.6667, 0.1667, 0.3304], ["H", 0.8333, 0.5, 0.3304], ["H", 0.0, 0.8333, 0.3304], ["H", 1.0, 0.3333, 0.3304], ["Ga", 0.004, 0.5049, 0.9997], ["Ga", 0.1703, 0.839, 0.001], ["Ga", 0.993, 0.9917, 0.0], ["Ga", 0.1696, 0.3313, 0.009], ["Ga", 0.3242, 0.6586, 0.9987], ["Ga", 0.3332, 0.1725, 0.0005], ["Ga", 0.5092, 0.5075, 0.9978], ["Ga", 0.669, 0.8324, 0.996], ["Ga", 0.5007, 0.9992, 0.0067], ["Ga", 0.6599, 0.3291, 0.9992], ["Ga", 0.8386, 0.6613, 0.9986], ["Ga", 0.842, 0.1725, 0.9983], ["N", 0.1682, 0.6705, 0.0139], ["N", 0.338, 0.0076, 0.0142], ["N", 0.1603, 0.1595, 0.0147], ["N", 0.3387, 0.5005, 0.0133], ["N", 0.4972, 0.8276, 0.0111], ["N", 0.5003, 0.3383, 0.0133], ["N", 0.674, 0.6716, 0.0122], ["N", 0.8291, 0.0003, 0.0123], ["N", 0.6707, 0.1663, 0.0125], ["N", 0.8313, 0.4918, 0.0132], ["N", 0.0003, 0.8299, 0.0138], ["N", 0.0044, 0.3379, 0.014], ["Ga", 0.1666, 0.667, 0.0537], ["Ga", 0.3324, 0.0008, 0.0546], ["Ga", 0.1655, 0.1632, 0.055], ["Ga", 0.3369, 0.5024, 0.0543], ["Ga", 0.5004, 0.8307, 0.0534], ["Ga", 0.5007, 0.3349, 0.0533], ["Ga", 0.6686, 0.6678, 0.0525], ["Ga", 0.8323, 0.9997, 0.0527], ["Ga", 0.6692, 0.169, 0.0538], ["Ga", 0.8329, 0.4995, 0.0532], ["Ga", 0.9992, 0.8321, 0.0536], ["Ga", 0.9983, 0.334, 0.0545], ["N", 0.0, 0.5, 0.0668], ["N", 0.1667, 0.8333, 0.0668], ["N", 0.0, 0.0, 0.0668], ["N", 0.1667, 0.3333, 0.0668], ["N", 0.3333, 0.6667, 0.0668], ["N", 0.3333, 0.1667, 0.0668], ["N", 0.5, 0.5, 0.0668], ["N", 0.6667, 0.8333, 0.0668], ["N", 0.5, 0.0, 0.0668], ["N", 0.6667, 0.3333, 0.0668], ["N", 0.8333, 0.6667, 0.0668], ["N", 0.8333, 0.1667, 0.0668], ["Ga", 0.0, 0.5, 0.1072], ["Ga", 0.1667, 0.8333, 0.1072], ["Ga", 0.0, 0.0, 0.1072], ["Ga", 0.1667, 0.3333, 0.1072], ["Ga", 0.3333, 0.6667, 0.1072], ["Ga", 0.3333, 0.1667, 0.1072], ["Ga", 0.5, 0.5, 0.1072], ["Ga", 0.6667, 0.8333, 0.1072], ["Ga", 0.5, 0.0, 0.1072], ["Ga", 0.6667, 0.3333, 0.1072], ["Ga", 0.8333, 0.6667, 0.1072], ["Ga", 0.8333, 0.1667, 0.1072], ["N", 0.1667, 0.6667, 0.1204], ["N", 0.3333, 1.0, 0.1204], ["N", 0.1667, 0.1667, 0.1204], ["N", 0.3333, 0.5, 0.1204], ["N", 0.5, 0.8333, 0.1204], ["N", 0.5, 0.3333, 0.1204], ["N", 0.6667, 0.6667, 0.1204], ["N", 0.8333, 1.0, 0.1204], ["N", 0.6667, 0.1667, 0.1204], ["N", 0.8333, 0.5, 0.1204], ["N", 0.0, 0.8333, 0.1204], ["N", 1.0, 0.3333, 0.1204], ["Ga", 0.1667, 0.6667, 0.1608], ["Ga", 0.3333, 1.0, 0.1608], ["Ga", 0.1667, 0.1667, 0.1608], ["Ga", 0.3333, 0.5, 0.1608], ["Ga", 0.5, 0.8333, 0.1608], ["Ga", 0.5, 0.3333, 0.1608], ["Ga", 0.6667, 0.6667, 0.1608], ["Ga", 0.8333, 1.0, 0.1608], ["Ga", 0.6667, 0.1667, 0.1608], ["Ga", 0.8333, 0.5, 0.1608], ["Ga", 0.0, 0.8333, 0.1608], ["Ga", 1.0, 0.3333, 0.1608], ["N", 0.0, 0.5, 0.174], ["N", 0.1667, 0.8333, 0.174], ["N", 0.0, 0.0, 0.174], ["N", 0.1667, 0.3333, 0.174], ["N", 0.3333, 0.6667, 0.174], ["N", 0.3333, 0.1667, 0.174], ["N", 0.5, 0.5, 0.174], ["N", 0.6667, 0.8333, 0.174], ["N", 0.5, 0.0, 0.174], ["N", 0.6667, 0.3333, 0.174], ["N", 0.8333, 0.6667, 0.174], ["N", 0.8333, 0.1667, 0.174], ["Ga", 0.0, 0.5, 0.2144], ["Ga", 0.1667, 0.8333, 0.2144], ["Ga", 0.0, 0.0, 0.2144], ["Ga", 0.1667, 0.3333, 0.2144], ["Ga", 0.3333, 0.6667, 0.2144], ["Ga", 0.3333, 0.1667, 0.2144], ["Ga", 0.5, 0.5, 0.2144], ["Ga", 0.6667, 0.8333, 0.2144], ["Ga", 0.5, 0.0, 0.2144], ["Ga", 0.6667, 0.3333, 0.2144], ["Ga", 0.8333, 0.6667, 0.2144], ["Ga", 0.8333, 0.1667, 0.2144], ["N", 0.1667, 0.6667, 0.2276], ["N", 0.3333, 1.0, 0.2276], ["N", 0.1667, 0.1667, 0.2276], ["N", 0.3333, 0.5, 0.2276], ["N", 0.5, 0.8333, 0.2276], ["N", 0.5, 0.3333, 0.2276], ["N", 0.6667, 0.6667, 0.2276], ["N", 0.8333, 1.0, 0.2276], ["N", 0.6667, 0.1667, 0.2276], ["N", 0.8333, 0.5, 0.2276], ["N", 0.0, 0.8333, 0.2276], ["N", 1.0, 0.3333, 0.2276], ["H", 0.3333, 1.0, 0.2486], ["H", 0.1667, 0.1667, 0.2486], ["H", 0.3333, 0.5, 0.2486], ["H", 0.5, 0.8333, 0.2486], ["H", 0.6667, 0.6667, 0.2486], ["H", 0.6667, 0.1667, 0.2486], ["H", 0.8333, 0.5, 0.2486], ["H", 0.0, 0.8333, 0.2486], ["H", 1.0, 0.3333, 0.2486], ["O", 0.3078, 0.1958, 0.9646], ["O", 0.8606, 0.8777, 0.9056], ["O", 0.6822, 0.4021, 0.6162], ["Y", 0.5006, 0.0328, 0.8967], ["Y", 0.4164, 0.4898, 0.7106], ["O", 0.9884, 0.4772, 0.7723], ["O", 0.0691, 0.2626, 0.8633], ["Y", 0.702, 0.851, 0.7051], ["N", 0.4656, 0.0401, 0.7182], ["O", 0.5925, 0.6893, 0.9001], ["O", 0.7584, 0.7981, 0.7746], ["O", 0.3625, 0.1455, 0.9103], ["Y", 0.5643, 0.3519, 0.7757], ["O", 0.2541, 0.5594, 0.818], ["O", 0.886, 0.2078, 0.9614], ["O", 0.2459, 0.3911, 0.6819], ["O", 0.9204, 0.7048, 0.6137], ["N", 0.424, 0.9118, 0.618], ["O", 0.0205, 0.4977, 0.6185], ["Y", 0.8536, 0.2645, 0.7624], ["O", 0.8481, 0.626, 0.9618], ["Y", 0.986, 0.8503, 0.8751], ["Dy", 0.2339, 0.2436, 0.8831], ["O", 0.3722, 0.1691, 0.6177], ["O", 0.8195, 0.1846, 0.8332], ["Y", 0.9953, 0.145, 0.8241], ["Dy", 0.3699, 0.1667, 0.7169], ["O", 0.5153, 0.9387, 0.859], ["O", 0.0294, 0.0985, 0.6726], ["Dy", 0.7462, 0.6923, 0.9319], ["Dy", 0.0205, 0.913, 0.692], ["O", 0.6403, 0.176, 0.7804], ["Y", 0.3933, 0.4709, 0.8261], ["O", 0.6273, 0.3016, 0.9617], ["Dy", 0.5405, 0.6937, 0.772], ["O", 0.5306, 0.386, 0.728], ["Y", 0.8389, 0.0338, 0.6444], ["O", 0.0858, 0.8174, 0.9112], ["Dy", 0.1741, 0.7181, 0.9358], ["O", 0.8172, 0.1829, 0.6175], ["O", 0.5315, 0.5378, 0.9601], ["Y", 0.6151, 0.1586, 0.8281], ["Y", 0.1939, 0.5403, 0.7742], ["O", 0.4364, 0.3968, 0.8653], ["Y", 0.9365, 0.9804, 0.7578], ["O", 0.0269, 0.9468, 0.7999], ["Y", 0.802, 0.7725, 0.8175], ["Y", 0.4069, 0.0313, 0.6558], ["O", 0.3563, 0.203, 0.6729], ["Y", 0.2308, 0.2625, 0.7688], ["O", 0.0196, 0.51, 0.9621], ["O", 0.311, 0.4264, 0.9199], ["O", 0.78, 0.349, 0.7251], ["Dy", 0.1486, 0.434, 0.6486], ["O", 0.2614, 0.6588, 0.653], ["O", 0.3959, 0.9836, 0.812], ["O", 0.8535, 0.7603, 0.7196], ["Y", 0.4686, 0.3415, 0.9355], ["Dy", 0.1594, 0.0171, 0.9374], ["Dy", 0.4467, 0.6586, 0.9314], ["O", 0.6845, 0.8366, 0.6182], ["O", 0.5208, 0.6964, 0.7264], ["Dy", 0.8215, 0.4284, 0.9396], ["O", 0.384, 0.818, 0.9169], ["O", 0.1943, 0.3202, 0.6183], ["O", 0.8324, 0.6575, 0.8523], ["O", 0.6587, 0.2483, 0.8726], ["Dy", 0.6684, 0.8589, 0.871], ["N", 0.4406, 0.4653, 0.7805], ["Y", 0.0505, 0.2395, 0.7061], ["O", 0.9866, 0.0133, 0.6159], ["Dy", 0.7612, 0.5285, 0.7062], ["O", 0.2043, 0.8744, 0.9644], ["O", 0.6221, 0.9429, 0.6705], ["O", 0.2175, 0.4082, 0.7386], ["O", 0.6043, 0.5387, 0.6767], ["Y", 0.4007, 0.7832, 0.8244], ["Dy", 0.8178, 0.3554, 0.6423], ["Y", 0.1047, 0.3669, 0.9383], ["O", 0.521, 0.5427, 0.6202], ["O", 0.5979, 0.3513, 0.8208], ["Dy", 0.4505, 0.9968, 0.7642], ["O", 0.6652, 0.8303, 0.9575], ["Dy", 0.5095, 0.3611, 0.6455], ["O", 0.2336, 0.2436, 0.8152], ["Y", 0.7472, 0.6763, 0.6395], ["O", 0.972, 0.9625, 0.9632], ["O", 0.723, 0.0555, 0.9009], ["Y", 0.6857, 0.1524, 0.7013], ["Y", 0.1761, 0.1218, 0.6402], ["O", 0.0727, 0.1644, 0.921], ["O", 0.3876, 0.7726, 0.7768], ["N", 0.1706, 0.9182, 0.6606], ["Y", 0.4823, 0.7795, 0.6404], ["O", 0.1315, 0.089, 0.7279], ["N", 0.0019, 0.1889, 0.7774], ["Y", 0.848, 0.0259, 0.9349], ["O", 0.6192, 0.2386, 0.6651], ["O", 0.8185, 0.843, 0.6682], ["Dy", 0.2366, 0.0488, 0.8172], ["O", 0.2843, 0.6125, 0.9622], ["Y", 0.0848, 0.7071, 0.6424], ["Dy", 0.6511, 0.4466, 0.8654], ["O", 0.3642, 0.1518, 0.7683], ["O", 0.8649, 0.9368, 0.8473], ["O", 0.974, 0.409, 0.9105], ["N", 0.8226, 0.0673, 0.7247], ["O", 0.173, 0.0369, 0.8596], ["N", 0.5697, 0.7242, 0.826], ["Y", 0.8729, 0.2496, 0.8768], ["O", 0.938, 0.2931, 0.6716], ["O", 0.8875, 0.5788, 0.667], ["O", 0.6893, 0.4821, 0.9131]]}, "structure_after_r2scan": {"lattice_angstrom": [[9.567, 5.524, 0.0], [-9.567, 5.524, 0.0], [0.0, 0.0, 48.457]], "sites_fractional": [["Ga", 0.9992, 0.4943, 0.5801], ["Ga", 0.1724, 0.8376, 0.5744], ["Ga", 0.9982, 0.0033, 0.5787], ["Ga", 0.169, 0.3316, 0.5811], ["Ga", 0.3385, 0.6905, 0.5795], ["Ga", 0.3369, 0.1688, 0.5788], ["Ga", 0.5006, 0.5073, 0.582], ["Ga", 0.6716, 0.8329, 0.5788], ["Ga", 0.4874, 0.9824, 0.581], ["Ga", 0.6632, 0.3402, 0.5793], ["Ga", 0.8483, 0.6694, 0.5782], ["Ga", 0.8274, 0.1665, 0.5798], ["N", 0.162, 0.6648, 0.5657], ["N", 0.3361, 0.0036, 0.5647], ["N", 0.1692, 0.1677, 0.5659], ["N", 0.3329, 0.5098, 0.5686], ["N", 0.5105, 0.8346, 0.5634], ["N", 0.4975, 0.3403, 0.5661], ["N", 0.6749, 0.666, 0.5669], ["N", 0.8323, 0.003, 0.5656], ["N", 0.6557, 0.164, 0.568], ["N", 0.837, 0.4977, 0.5654], ["N", 0.0069, 0.841, 0.5648], ["N", 0.0007, 0.33, 0.5667], ["Ga", 0.1658, 0.665, 0.525], ["Ga", 0.3352, 0.0018, 0.5248], ["Ga", 0.1672, 0.167, 0.5259], ["Ga", 0.3336, 0.5016, 0.527], ["Ga", 0.5018, 0.834, 0.5246], ["Ga", 0.4998, 0.3349, 0.5259], ["Ga", 0.6671, 0.6661, 0.5263], ["Ga", 0.8325, 0.0004, 0.5256], ["Ga", 0.6643, 0.1657, 0.5268], ["Ga", 0.8339, 0.4993, 0.5255], ["Ga", 0.0001, 0.8347, 0.5247], ["Ga", 0.0003, 0.3323, 0.5262], ["N", 0.0, 0.5, 0.5122], ["N", 0.1667, 0.8333, 0.5122], ["N", 0.0, 0.0, 0.5122], ["N", 0.1667, 0.3333, 0.5122], ["N", 0.3333, 0.6667, 0.5122], ["N", 0.3333, 0.1667, 0.5122], ["N", 0.5, 0.5, 0.5122], ["N", 0.6667, 0.8333, 0.5122], ["N", 0.5, 0.0, 0.5122], ["N", 0.6667, 0.3333, 0.5122], ["N", 0.8333, 0.6667, 0.5122], ["N", 0.8333, 0.1667, 0.5122], ["Ga", 0.0, 0.5, 0.4718], ["Ga", 0.1667, 0.8333, 0.4718], ["Ga", 0.0, 0.0, 0.4718], ["Ga", 0.1667, 0.3333, 0.4718], ["Ga", 0.3333, 0.6667, 0.4718], ["Ga", 0.3333, 0.1667, 0.4718], ["Ga", 0.5, 0.5, 0.4718], ["Ga", 0.6667, 0.8333, 0.4718], ["Ga", 0.5, 0.0, 0.4718], ["Ga", 0.6667, 0.3333, 0.4718], ["Ga", 0.8333, 0.6667, 0.4718], ["Ga", 0.8333, 0.1667, 0.4718], ["N", 0.1667, 0.6667, 0.4586], ["N", 0.3333, 1.0, 0.4586], ["N", 0.1667, 0.1667, 0.4586], ["N", 0.3333, 0.5, 0.4586], ["N", 0.5, 0.8333, 0.4586], ["N", 0.5, 0.3333, 0.4586], ["N", 0.6667, 0.6667, 0.4586], ["N", 0.8333, 1.0, 0.4586], ["N", 0.6667, 0.1667, 0.4586], ["N", 0.8333, 0.5, 0.4586], ["N", 0.0, 0.8333, 0.4586], ["N", 1.0, 0.3333, 0.4586], ["Ga", 0.1667, 0.6667, 0.4182], ["Ga", 0.3333, 1.0, 0.4182], ["Ga", 0.1667, 0.1667, 0.4182], ["Ga", 0.3333, 0.5, 0.4182], ["Ga", 0.5, 0.8333, 0.4182], ["Ga", 0.5, 0.3333, 0.4182], ["Ga", 0.6667, 0.6667, 0.4182], ["Ga", 0.8333, 1.0, 0.4182], ["Ga", 0.6667, 0.1667, 0.4182], ["Ga", 0.8333, 0.5, 0.4182], ["Ga", 0.0, 0.8333, 0.4182], ["Ga", 1.0, 0.3333, 0.4182], ["N", 0.0, 0.5, 0.405], ["N", 0.1667, 0.8333, 0.405], ["N", 0.0, 0.0, 0.405], ["N", 0.1667, 0.3333, 0.405], ["N", 0.3333, 0.6667, 0.405], ["N", 0.3333, 0.1667, 0.405], ["N", 0.5, 0.5, 0.405], ["N", 0.6667, 0.8333, 0.405], ["N", 0.5, 0.0, 0.405], ["N", 0.6667, 0.3333, 0.405], ["N", 0.8333, 0.6667, 0.405], ["N", 0.8333, 0.1667, 0.405], ["Ga", 0.0, 0.5, 0.3646], ["Ga", 0.1667, 0.8333, 0.3646], ["Ga", 0.0, 0.0, 0.3646], ["Ga", 0.1667, 0.3333, 0.3646], ["Ga", 0.3333, 0.6667, 0.3646], ["Ga", 0.3333, 0.1667, 0.3646], ["Ga", 0.5, 0.5, 0.3646], ["Ga", 0.6667, 0.8333, 0.3646], ["Ga", 0.5, 0.0, 0.3646], ["Ga", 0.6667, 0.3333, 0.3646], ["Ga", 0.8333, 0.6667, 0.3646], ["Ga", 0.8333, 0.1667, 0.3646], ["N", 0.1667, 0.6667, 0.3514], ["N", 0.3333, 1.0, 0.3514], ["N", 0.1667, 0.1667, 0.3514], ["N", 0.3333, 0.5, 0.3514], ["N", 0.5, 0.8333, 0.3514], ["N", 0.5, 0.3333, 0.3514], ["N", 0.6667, 0.6667, 0.3514], ["N", 0.8333, 1.0, 0.3514], ["N", 0.6667, 0.1667, 0.3514], ["N", 0.8333, 0.5, 0.3514], ["N", 0.0, 0.8333, 0.3514], ["N", 1.0, 0.3333, 0.3514], ["H", 0.3333, 1.0, 0.3304], ["H", 0.1667, 0.1667, 0.3304], ["H", 0.3333, 0.5, 0.3304], ["H", 0.5, 0.8333, 0.3304], ["H", 0.6667, 0.6667, 0.3304], ["H", 0.6667, 0.1667, 0.3304], ["H", 0.8333, 0.5, 0.3304], ["H", 0.0, 0.8333, 0.3304], ["H", 1.0, 0.3333, 0.3304], ["Ga", 0.0018, 0.5027, 0.9988], ["Ga", 0.167, 0.8373, 0.0], ["Ga", 0.992, 0.993, 0.0002], ["Ga", 0.1689, 0.331, 0.0083], ["Ga", 0.3236, 0.6598, 0.9988], ["Ga", 0.3289, 0.1693, 0.9991], ["Ga", 0.506, 0.5054, 0.9974], ["Ga", 0.6677, 0.8312, 0.9961], ["Ga", 0.4995, 0.9988, 0.0061], ["Ga", 0.6568, 0.3268, 0.9986], ["Ga", 0.8373, 0.6604, 0.9981], ["Ga", 0.8394, 0.1693, 0.998], ["N", 0.1649, 0.6692, 0.0135], ["N", 0.3354, 0.0053, 0.0135], ["N", 0.1599, 0.1599, 0.0147], ["N", 0.3373, 0.5006, 0.0132], ["N", 0.4967, 0.828, 0.0114], ["N", 0.4965, 0.3353, 0.0127], ["N", 0.672, 0.6691, 0.0118], ["N", 0.8267, 0.9988, 0.0127], ["N", 0.6693, 0.1658, 0.0124], ["N", 0.8294, 0.4905, 0.0127], ["N", 0.9983, 0.8291, 0.0135], ["N", 0.0027, 0.3362, 0.0135], ["Ga", 0.1659, 0.6669, 0.0533], ["Ga", 0.332, 0.0006, 0.054], ["Ga", 0.1655, 0.1635, 0.0547], ["Ga", 0.3367, 0.5022, 0.054], ["Ga", 0.5005, 0.831, 0.0532], ["Ga", 0.4999, 0.3344, 0.0528], ["Ga", 0.6684, 0.6675, 0.0523], ["Ga", 0.8318, 0.9994, 0.0527], ["Ga", 0.669, 0.1688, 0.0535], ["Ga", 0.8327, 0.4992, 0.0528], ["Ga", 0.9989, 0.8318, 0.0533], ["Ga", 0.9983, 0.334, 0.0541], ["N", 0.0, 0.5, 0.0668], ["N", 0.1667, 0.8333, 0.0668], ["N", 0.0, 0.0, 0.0668], ["N", 0.1667, 0.3333, 0.0668], ["N", 0.3333, 0.6667, 0.0668], ["N", 0.3333, 0.1667, 0.0668], ["N", 0.5, 0.5, 0.0668], ["N", 0.6667, 0.8333, 0.0668], ["N", 0.5, 0.0, 0.0668], ["N", 0.6667, 0.3333, 0.0668], ["N", 0.8333, 0.6667, 0.0668], ["N", 0.8333, 0.1667, 0.0668], ["Ga", 0.0, 0.5, 0.1072], ["Ga", 0.1667, 0.8333, 0.1072], ["Ga", 0.0, 0.0, 0.1072], ["Ga", 0.1667, 0.3333, 0.1072], ["Ga", 0.3333, 0.6667, 0.1072], ["Ga", 0.3333, 0.1667, 0.1072], ["Ga", 0.5, 0.5, 0.1072], ["Ga", 0.6667, 0.8333, 0.1072], ["Ga", 0.5, 0.0, 0.1072], ["Ga", 0.6667, 0.3333, 0.1072], ["Ga", 0.8333, 0.6667, 0.1072], ["Ga", 0.8333, 0.1667, 0.1072], ["N", 0.1667, 0.6667, 0.1204], ["N", 0.3333, 1.0, 0.1204], ["N", 0.1667, 0.1667, 0.1204], ["N", 0.3333, 0.5, 0.1204], ["N", 0.5, 0.8333, 0.1204], ["N", 0.5, 0.3333, 0.1204], ["N", 0.6667, 0.6667, 0.1204], ["N", 0.8333, 1.0, 0.1204], ["N", 0.6667, 0.1667, 0.1204], ["N", 0.8333, 0.5, 0.1204], ["N", 0.0, 0.8333, 0.1204], ["N", 1.0, 0.3333, 0.1204], ["Ga", 0.1667, 0.6667, 0.1608], ["Ga", 0.3333, 1.0, 0.1608], ["Ga", 0.1667, 0.1667, 0.1608], ["Ga", 0.3333, 0.5, 0.1608], ["Ga", 0.5, 0.8333, 0.1608], ["Ga", 0.5, 0.3333, 0.1608], ["Ga", 0.6667, 0.6667, 0.1608], ["Ga", 0.8333, 1.0, 0.1608], ["Ga", 0.6667, 0.1667, 0.1608], ["Ga", 0.8333, 0.5, 0.1608], ["Ga", 0.0, 0.8333, 0.1608], ["Ga", 1.0, 0.3333, 0.1608], ["N", 0.0, 0.5, 0.174], ["N", 0.1667, 0.8333, 0.174], ["N", 0.0, 0.0, 0.174], ["N", 0.1667, 0.3333, 0.174], ["N", 0.3333, 0.6667, 0.174], ["N", 0.3333, 0.1667, 0.174], ["N", 0.5, 0.5, 0.174], ["N", 0.6667, 0.8333, 0.174], ["N", 0.5, 0.0, 0.174], ["N", 0.6667, 0.3333, 0.174], ["N", 0.8333, 0.6667, 0.174], ["N", 0.8333, 0.1667, 0.174], ["Ga", 0.0, 0.5, 0.2144], ["Ga", 0.1667, 0.8333, 0.2144], ["Ga", 0.0, 0.0, 0.2144], ["Ga", 0.1667, 0.3333, 0.2144], ["Ga", 0.3333, 0.6667, 0.2144], ["Ga", 0.3333, 0.1667, 0.2144], ["Ga", 0.5, 0.5, 0.2144], ["Ga", 0.6667, 0.8333, 0.2144], ["Ga", 0.5, 0.0, 0.2144], ["Ga", 0.6667, 0.3333, 0.2144], ["Ga", 0.8333, 0.6667, 0.2144], ["Ga", 0.8333, 0.1667, 0.2144], ["N", 0.1667, 0.6667, 0.2276], ["N", 0.3333, 1.0, 0.2276], ["N", 0.1667, 0.1667, 0.2276], ["N", 0.3333, 0.5, 0.2276], ["N", 0.5, 0.8333, 0.2276], ["N", 0.5, 0.3333, 0.2276], ["N", 0.6667, 0.6667, 0.2276], ["N", 0.8333, 1.0, 0.2276], ["N", 0.6667, 0.1667, 0.2276], ["N", 0.8333, 0.5, 0.2276], ["N", 0.0, 0.8333, 0.2276], ["N", 1.0, 0.3333, 0.2276], ["H", 0.3333, 1.0, 0.2486], ["H", 0.1667, 0.1667, 0.2486], ["H", 0.3333, 0.5, 0.2486], ["H", 0.5, 0.8333, 0.2486], ["H", 0.6667, 0.6667, 0.2486], ["H", 0.6667, 0.1667, 0.2486], ["H", 0.8333, 0.5, 0.2486], ["H", 0.0, 0.8333, 0.2486], ["H", 1.0, 0.3333, 0.2486], ["O", 0.2938, 0.1834, 0.9633], ["O", 0.8888, 0.8716, 0.912], ["O", 0.6698, 0.3891, 0.6163], ["Y", 0.4756, 0.0236, 0.896], ["Y", 0.3916, 0.4732, 0.7093], ["O", 0.964, 0.4675, 0.7706], ["O", 0.0464, 0.2534, 0.8617], ["Y", 0.6718, 0.8313, 0.7041], ["N", 0.4314, 0.0235, 0.7147], ["O", 0.5974, 0.7052, 0.9], ["O", 0.7297, 0.7813, 0.775], ["O", 0.3446, 0.1372, 0.9087], ["Y", 0.5363, 0.3391, 0.7754], ["O", 0.2274, 0.5483, 0.8149], ["O", 0.8759, 0.197, 0.9609], ["O", 0.2224, 0.3533, 0.681], ["O", 0.9081, 0.6926, 0.6144], ["N", 0.3741, 0.8388, 0.6096], ["O", 0.0052, 0.4818, 0.6187], ["Y", 0.828, 0.2536, 0.7628], ["O", 0.8434, 0.6221, 0.9613], ["Y", 0.9654, 0.8323, 0.8746], ["Dy", 0.2101, 0.2309, 0.8816], ["O", 0.3509, 0.1576, 0.6165], ["O", 0.786, 0.1574, 0.8328], ["Y", 0.9674, 0.1256, 0.8239], ["Dy", 0.3355, 0.152, 0.7174], ["O", 0.4811, 0.9318, 0.8572], ["O", 0.0027, 0.0739, 0.6724], ["Dy", 0.7314, 0.6817, 0.9324], ["Dy", 0.989, 0.8888, 0.6923], ["O", 0.6108, 0.1611, 0.7792], ["Y", 0.3642, 0.4612, 0.8254], ["O", 0.6194, 0.2953, 0.9613], ["Dy", 0.5126, 0.6802, 0.7714], ["O", 0.5008, 0.3689, 0.7278], ["Y", 0.8192, 0.0089, 0.6429], ["O", 0.0975, 0.812, 0.907], ["Dy", 0.1689, 0.7126, 0.9351], ["O", 0.807, 0.1684, 0.6175], ["O", 0.5216, 0.5298, 0.9596], ["Y", 0.5853, 0.141, 0.8274], ["Y", 0.1689, 0.5314, 0.7713], ["O", 0.4126, 0.3888, 0.8645], ["Y", 0.9042, 0.9649, 0.7578], ["O", 0.9958, 0.9346, 0.8008], ["Y", 0.7728, 0.7571, 0.8178], ["Y", 0.3834, 0.9935, 0.6658], ["O", 0.3417, 0.1739, 0.6732], ["Y", 0.2027, 0.2512, 0.7686], ["O", 0.0121, 0.5018, 0.961], ["O", 0.2986, 0.4226, 0.9198], ["O", 0.7494, 0.3309, 0.7252], ["Dy", 0.1266, 0.4112, 0.6491], ["O", 0.2434, 0.6355, 0.6554], ["O", 0.3659, 0.9705, 0.8096], ["O", 0.818, 0.7348, 0.719], ["Y", 0.4504, 0.3304, 0.9346], ["Dy", 0.1334, 0.9985, 0.9346], ["Dy", 0.4372, 0.652, 0.9306], ["O", 0.6665, 0.8217, 0.6173], ["O", 0.4919, 0.6788, 0.7257], ["Dy", 0.81, 0.4243, 0.9386], ["O", 0.3781, 0.8102, 0.9161], ["O", 0.177, 0.3047, 0.6185], ["O", 0.8057, 0.6402, 0.8518], ["O", 0.6342, 0.2343, 0.8719], ["Dy", 0.6323, 0.852, 0.8676], ["N", 0.416, 0.4536, 0.7803], ["Y", 0.0244, 0.2173, 0.706], ["O", 0.9762, 0.9988, 0.6161], ["Dy", 0.7303, 0.5091, 0.7061], ["O", 0.1884, 0.8672, 0.963], ["O", 0.5816, 0.916, 0.6689], ["O", 0.1909, 0.3931, 0.737], ["O", 0.5753, 0.5134, 0.6765], ["Y", 0.3665, 0.7708, 0.8223], ["Dy", 0.8005, 0.3353, 0.642], ["Y", 0.0864, 0.3558, 0.9367], ["O", 0.5071, 0.5266, 0.6204], ["O", 0.5737, 0.3359, 0.8204], ["Dy", 0.4213, 0.9847, 0.7631], ["O", 0.6582, 0.8239, 0.9577], ["Dy", 0.4918, 0.3324, 0.6449], ["O", 0.2076, 0.2316, 0.8145], ["Y", 0.7275, 0.649, 0.6395], ["O", 0.9676, 0.9698, 0.9638], ["O", 0.7045, 0.0422, 0.8992], ["Y", 0.6672, 0.1411, 0.7016], ["Y", 0.162, 0.1045, 0.6417], ["O", 0.0568, 0.1599, 0.9192], ["O", 0.3597, 0.7624, 0.7749], ["N", 0.1474, 0.8927, 0.6632], ["Y", 0.46, 0.7456, 0.6396], ["O", 0.0979, 0.0671, 0.7277], ["N", 0.9731, 0.174, 0.7769], ["Y", 0.8331, 0.015, 0.9336], ["O", 0.5995, 0.2106, 0.6634], ["O", 0.789, 0.8195, 0.6676], ["Dy", 0.2085, 0.0368, 0.8163], ["O", 0.2851, 0.6211, 0.9625], ["Y", 0.0641, 0.6853, 0.6436], ["Dy", 0.6258, 0.4313, 0.8646], ["O", 0.335, 0.1386, 0.7674], ["O", 0.836, 0.9175, 0.8491], ["O", 0.9499, 0.3914, 0.9096], ["N", 0.7924, 0.0468, 0.7235], ["O", 0.1434, 0.0257, 0.8585], ["N", 0.539, 0.7163, 0.8254], ["Y", 0.8479, 0.236, 0.8756], ["O", 0.9191, 0.2805, 0.6728], ["O", 0.8581, 0.5574, 0.6667], ["O", 0.6723, 0.4733, 0.9126]]}, "definitions": "The barrier for holes is the channel's valence edge less the insulator's, and that for electrons is the insulator's conduction edge less the channel's. By our own rule, the glass's valence edge passes over one filled level for every 20 anions, which in oxides usually puts it 0.2 to 0.7 eV under the highest, and with nitrogen can put it further. Its conduction edge passes over up to as many empty levels that are spread over fewer than ten atoms.", "run_times": ["r²SCAN and HSE06 on the channel's crystal in our DFT code (4 atoms): 11 s on 16 vCPUs (Intel Xeon).", "melt, quench and vibrations of the glass with PET-MAD, 6 runs (97 atoms): 1,072 to 1,913 s each on 4 vCPUs (AMD EPYC, Intel Xeon).", "r²SCAN relaxation of the glass in our DFT code, 6 runs (97 atoms): 138 to 640 s each on 16 vCPUs (AMD EPYC, Intel Xeon).", "levels of the glass in our DFT code, once with HSE06 and twice with dielectric-dependent PBE0, 6 runs (97 atoms): 222 to 451 s each on 16 vCPUs (AMD EPYC, Intel Xeon).", "melt and quench of the insulator on the channel with PET-MAD, 10 runs (281 atoms): 1,366 to 1,872 s each on 16 vCPUs (AMD EPYC, Intel Xeon).", "r²SCAN relaxation of the stack in our DFT code, 10 runs (371 atoms): 379 to 1,293 s each on 16 vCPUs (AMD EPYC, Intel Xeon)."]}